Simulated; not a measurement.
{"formula": "SrTiO3", "space_group": "P2_1/m", "property": "electronic permittivity and Born charges", "method": {"name": "HSE06 perturbation theory, with the ions held, on the structure from r²SCAN", "program": "our DFT code", "known_error": "In our tests of HSE06 on 19 crystals without moments, the electronic permittivity was typically 2% from the measured one, and at worst 35% too low."}, "notes": ["The indices and the reflectance, at normal incidence, hold well below the gap and above the vibrations, and the polarisability is by Clausius and Mossotti's relation. A single permittivity is a mean over directions, and the single index and the reflectance follow from the mean electronic permittivity. The principal indices are listed lowest first, and the birefringence is their spread.", "Tensors have x along a and y in the plane of a and b, and a Born tensor is that of the atom at its site's listed position, with a row for each direction of the field. An element's sites are numbered in the structure's order.", "The structure's stability wasn't tested in HSE06.", "The remaining notes are on the crystal's structure and ground state.", "In a wide-gap oxide of Ti, V, Nb, Ta, Mo or W, the gap in r²SCAN is typically 0 to 15% below the measured edge of absorption, by our tests."], "caution": "The crystal's structure or ground state is in some doubt; see the notes after the results.", "structure": {"cell": {"a": 5.807, "b": 3.863, "c": 7.85, "beta": 111.88}, "sites": [["Sr", "2e", 0.0531, 0.25, 0.3073], ["Ti", "2e", 0.4811, 0.25, 0.8385], ["O", "2e", 0.1928, 0.25, 0.6422], ["O", "2e", 0.5648, 0.25, 0.1097], ["O", "2e", 0.7456, 0.25, 0.7814]], "relaxed_in": "r²SCAN", "starting_structure": "a calculated one from the Open Quantum Materials Database"}, "values": {"electronic_permittivity": 3.18, "refractive_index": 1.78, "principal_refractive_indices": [1.746, 1.786, 1.816], "birefringence": 0.07, "reflectance_below_the_gap": 0.079, "electronic_polarisability_Å3_per_formula_unit": 8.21, "electronic_permittivity_tensor": [[3.25, 0, 0.1], [0, 3.19, 0], [0.1, 0, 3.1]], "born_charges_e": [{"site": "Sr", "mean": 2.57, "tensor": [[2.78, 0, -0.11], [0, 2.5, 0], [0.04, 0, 2.44]]}, {"site": "Ti", "mean": 3.89, "tensor": [[3.74, 0, 0.44], [0, 4.38, 0], [0.33, 0, 3.55]]}, {"site": "O1", "mean": -2.25, "tensor": [[-2.22, 0, -1.05], [0, -1.68, 0], [-1.04, 0, -2.85]]}, {"site": "O2", "mean": -2.23, "tensor": [[-0.92, 0, 0.05], [0, -3.65, 0], [0.15, 0, -2.11]]}, {"site": "O3", "mean": -1.98, "tensor": [[-3.39, 0, 0.68], [0, -1.54, 0], [0.52, 0, -1.02]]}]}, "measured": ["Measured on SrTiO3 (cubic perovskite, Pm-3m): electronic permittivity 5.1 (single crystal, ellipsometry).", "Measured on SrTiO3 (Pm-3m): electronic permittivity 5.8 (powder, infrared reflectivity fit).", "Measured on SrTiO3 (cubic, Pm-3m): refractive index 2.41 (298 K).", "Measured on SrTiO3 (Pm-3m): refractive index 2.409 (single crystal, at 589 nm).", "Measured on SrTiO3 (phase not stated): size of the birefringence 0.0024 (single crystal, fully 18O-substituted, approximate low-temperature maximum, under 1.40 kV/cm along [110], rotating analyzer).", "Measured on SrTiO3 (phase not stated): size of the birefringence 0.001 (single crystal, 99% 18O-substituted, ferroelectric, approximate low-temperature maximum, zero field, rotating analyzer)."], "ground_state": {"method": "r²SCAN", "program": "our DFT code", "energy_above_hull_meV_per_atom": 82, "magnetic_order": "none"}, "repeats": [{"of": "the electrons' response", "report": ["VASP calculated the response to a field from finite fields in HSE06, on the structure from r²SCAN.", "Electronic permittivity ε∞, with the ions held: 3.18 along b, and from 3.04 to 3.29 in the plane of a and c, with a mean of 3.17. Well below the gap and above the vibrations, the mean gives a refractive index of 1.781, and the birefringence is 0.070.", "Born charges in e, as means over directions: Sr +2.57, Ti +3.87 (principal values +3.24, +4.02 and +4.35), O1 −2.25 (principal values −3.62, −1.68 and −1.44), O2 −2.22 (principal values −3.63, −2.11 and −0.91), O3 −1.98 (principal values −3.53, −1.54 and −0.88).", "VASP's response to a field is on a fixed k-mesh, and unlike our DFT code's has no test of its own error. We set its finite fields up to 2.5 times as strong as those from which VASP warns of tunnelling."]}], "notes_on_the_results": {"notes": ["The remaining notes are on the crystal's structure and ground state.", "The crystal lies 82 meV per atom above another structure of this formula, one from the Materials Project in space group I4/mcm."]}, "run_times": {"this_property": ["Our DFT code, HSE06 single point (10 atoms, 18 k-points): 8 s on 16 vCPUs (AMD EPYC).", "Our DFT code, HSE06 DFPT permittivity and Born charges with their ground state (10 atoms, 18 k-points, further k-points of its own for the field's response): 28 s on 16 vCPUs (AMD EPYC).", "Together these used 9.6 vCPU-minutes."]}}